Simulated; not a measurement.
{"formula": "Na3Ca3IO8", "space_group": "R-3m", "property": "band gap", "method": {"name": "HSE06, without phonons or spin–orbit coupling, but for the values that name the coupling", "program": "dft", "known_error": "In our tests on 150 semiconductors to which it gave 1 to 4 eV, HSE06 missed the measured gap by 0.3 eV on average, and was up to about 1 eV too narrow in ionic ones."}, "notes": ["The change that spin–orbit coupling makes to the gap is from HSE06 made self-consistent with it."], "values": {"band_gap_eV": 2.57, "gap_type": "direct", "valence_top_at": "Γ", "conduction_bottom_at": "Γ", "least_direct_gap_eV": 2.57, "band_gap_with_spin_orbit_eV": 2.56, "least_direct_gap_with_spin_orbit_eV": 2.56}, "structure": {"cell": {"a": 6.767, "c": 16.332}, "sites": [["Na", "9d", 0.5, 0, 0.5], ["Ca", "9e", 0.5, 0, 0], ["I", "3a", 0, 0, 0], ["O", "6c", 0, 0, 0.2632], ["O", "18h", 0.1331, 0.8669, 0.0661]], "relaxed_in": "r²SCAN", "starting_structure": "a calculated one from the Alexandria database"}, "ground_state": {"method": "r²SCAN", "program": "dft", "energy_above_hull_meV_per_atom": 61, "band_gap_eV": 1.49, "band_gap_with_spin_orbit_eV": 1.49, "magnetic_order": "none"}, "run_times": {"this_property": ["HSE06 single point, 2 runs (15 atoms): 12 s (16 k-points) and 18 s (4×4×4 k-mesh) on 16 vCPUs (Intel Xeon).", "HSE06+SOC single point (15 atoms, 16 k-points): 39 s on 16 vCPUs (Intel Xeon).", "Together these used 18 vCPU-minutes."]}}